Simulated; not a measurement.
{"formula": "Nb2MoIr", "space_group": "P4/mmm", "property": "electric field gradients and quadrupole couplings", "method": {"name": "r²SCAN", "program": "dft", "known_error": "These runs use's own PAW data, which differ from the ground state's."}, "notes": ["The gradients are for atoms at rest. Vzz is the tensor's principal value of largest size. A coupling is the size of eQVzz/h, for the isotope's tabulated quadrupole moment Q (Stone, IAEA, INDC(NDS)-0833, 2021).", "Spin–orbit coupling is left out, which can move the gradients at and beside Ir. In our tests it moved some heavy elements' by next to nothing, and Bi's in Bi₂Se₃ by over half."], "caution": "Some of these results are doubtful; see the notes after them.", "values": {"sites": {"Nb": {"Vzz_1e21_V_per_m2": 1.07, "asymmetry": 0.0, "isotope": "93Nb", "quadrupole_coupling_size_MHz": 8.27, "highest_NQR_line_MHz": 1.38}, "Mo": {"Vzz_1e21_V_per_m2": 5.16, "asymmetry": 0.0, "isotope": "95Mo", "quadrupole_coupling_size_MHz": 2.74, "highest_NQR_line_MHz": 0.823}, "Ir": {"Vzz_1e21_V_per_m2": -24.5, "asymmetry": 0.0, "Vzz_axis": "along c", "isotope": "191Ir", "quadrupole_coupling_size_MHz": 484, "highest_NQR_line_MHz": 242}}}, "structure": {"cell": {"a": 3.233, "c": 6.288}, "sites": [["Nb", "2g", 0, 0, 0.246], ["Mo", "1c", 0.5, 0.5, 0], ["Ir", "1d", 0.5, 0.5, 0.5]], "relaxed_in": "r²SCAN", "starting_structure": "a calculated one from the Alexandria database"}, "ground_state": {"method": "r²SCAN", "program": "dft", "energy_above_hull_meV_per_atom": 67, "magnetic_order": "none"}, "notes_on_the_results": {"notes": ["By Löwdin's projections in the DFT code, Ir's d orbitals hold 7.93 electrons, and dxy + dx²−y² − (dxz + dyz)/2 − dz² is +0.04, with z along the axis of Vzz. These counts move charge from anions to cations, so they compare only between sites with like neighbours, and to about 0.03 electron. A positive imbalance makes Vzz more positive, but uneven p orbitals, which aren't counted, often outweigh it.", "The gradient at Ir is less sure than the known error says.", "At Nb and Mo, a coarser mesh of k-points may change the gradient by up to a quarter, or by 0.04 × 10²¹ V/m² where it is small.", "The remaining notes are on the crystal's structure and ground state.", "Another structure of this formula, one built by analogy with a form of Ta₂MoIr, in space group Fm-3m, lies 10 meV per atom below the crystal."]}, "run_times": {"this_property": ["r²SCAN single point with electric field gradients (4 atoms, 15,000 k-points): 1.9 min on 4 vCPUs (Intel Xeon).", "r²SCAN single point with electric field gradients on a coarser k-mesh as a check (4 atoms, 5,832 k-points): 31 s on 4 vCPUs (Intel Xeon).", "r²SCAN single point (4 atoms, 3,150 k-points): 22 s on 4 vCPUs (AMD EPYC).", "Together these used 11 vCPU-minutes."]}}